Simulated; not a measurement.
{"formula": "CsCo2Se3", "space_group": "Cmcm", "property": "relaxed structure and formation energy", "method": {"name": "r²SCAN+rVV10", "program": "dft"}, "notes": ["A learned potential took the relaxation's first steps, and DFT finished it. No distortion of lower symmetry was looked for, except any that an order of spins or orbitals brings, so the crystal may be unstable against one.", "The hull is built from a list of measured and predicted phases of these elements, in the same method. Most of those were relaxed by a learned potential and then loosely by DFT, which in a few left the potential's cell as it was.", "In our tests the cohesive energies of 22 transition metals missed by 0.4 eV per atom on average, and a compound carries its elements' errors in proportion.", "A label such as Se1 counts that element's sites, in the structure's order.", "Our list of phases has no other structure of this formula, so none was compared.", "r²SCAN+rVV10 can give a metal moments that are too large, or that the real one lacks, and can choose the wrong order."], "caution": "Some of these results are doubtful; see the notes after them.", "values": {"formation_energy_eV_per_atom": -0.613, "energy_above_hull_meV_per_atom": 37, "cohesive_energy_eV_per_atom": 3.76, "band_gap_eV": 0.0, "states_at_fermi_level_per_eV_per_atom": 0.19, "unenhanced_sommerfeld_coefficient_mJ_per_K2_per_mol_of_atoms": 0.44, "density_g_per_cm3": 5.1, "volume_Å3_per_atom": 26.44, "magnetic_order": "antiferromagnetic", "kind_of_order_is_decided_in_this_method": true, "net_moment_μB_per_formula_unit": 0.0, "dimensions_of_bonding": 3, "is_polar": false, "nearest_neighbours_Å": {"Co–Se": 2.31, "Cs–Se": 3.61}, "neighbours": {"Cs": "10 Se at 3.61 to 4.01 Å", "Co": "4 Se (2 at 2.31 and 2 at 2.38 Å) and 3 Co (2 at 2.72 and 1 at 2.77 Å) [CoSe₄ tetrahedron, angles 108 to 114°]", "Se1": "4 Co at 2.38 Å and 2 Cs at 3.78 Å", "Se2": "2 Co at 2.31 Å (72° apart) and 4 Cs (2 at 3.61, 1 at 3.71 and 1 at 4.01 Å)"}, "lowest_mixture_of_other_formulas": [{"formula": "Cs2Co3Se4", "space_group": "Ibam", "share_of_atoms": 0.75, "formation_energy_eV_per_atom": -0.745, "structure_is_by_analogy": true}, {"formula": "CoSe2", "space_group": "Pnnm", "share_of_atoms": 0.25, "formation_energy_eV_per_atom": -0.363, "structure_is_from": "the Materials Project"}], "energy_above_that_mixture_meV_per_atom": 37}, "structure": {"cell": {"a": 9.906, "b": 11.758, "c": 5.448}, "sites": [["Cs", "4c", 0, 0.1605, 0.25], ["Co", "8e", 0.3604, 0, 0], ["Se", "4c", 0, 0.6169, 0.25], ["Se", "8g", 0.2339, 0.8822, 0.25]], "relaxed_in": "r²SCAN+rVV10", "before_relaxation": {"source": "a calculated one from the Open Quantum Materials Database", "space_group": "Cmcm", "cell": {"a": 9.836, "b": 11.79, "c": 5.466}, "sites": [["Cs", "4c", 0, 0.1634, 0.25], ["Co", "8e", 0.3634, 0, 0], ["Se", "4c", 0, 0.6116, 0.25], ["Se", "8g", 0.2344, 0.889, 0.25]]}}, "notes_on_the_results": {"notes": ["The states at the Fermi level are averaged over about 0.1 eV. Its bands overlap so little that this average may be what gives it most of them, so they and the Sommerfeld coefficient are only rough.", "Through its 4 Se, Co shares edges with 3 Co, and corners with 2 Co (Co–Se–Co 109°). That count leaves out Cs.", "The formation energy is relative to bcc Cs, ferromagnetic fcc Co (lower in r²SCAN+rVV10 than its usual form) and trigonal Se.", "It has no gap, as the valence and conduction bands overlap, by at least 0.10 eV.", "Its bands, in r²SCAN+rVV10, touch or overlap only slightly, and that functional can close a real gap."], "on_the_method": {"known_error": "On compounds with a large volume per atom in our tests, it missed measured formation enthalpies by 0.06 eV per atom and volumes by 1.7% on average. Its competing phases and elements may have used any of our builds. Put on one zero, their energies agreed within 0.13 meV per atom in nine of ten, but about one magnetic run in fifty ended in another state."}}, "run_times": {"relaxation_and_ground_state": ["The learned potential PET-OMat, first guess at the structure, which DFT may not use (12 atoms): 10 s on 4 vCPUs (Intel Xeon).", "r²SCAN+rVV10 single point, 2 runs (12 atoms): 21 s (32 k-points, spin-polarised) and 24 s (144 k-points, light settings) on 4 vCPUs (Intel Xeon).", "r²SCAN+rVV10 single point, 24 runs (spin-polarised): from 7 s (12 atoms, 180 k-points, light settings) to 97 s (24 atoms, 180 k-points) on 16 vCPUs, summing to 11 min.", "r²SCAN+rVV10 relaxation, 3 runs (spin-polarised): from 24 s to 38 s (both of those: 12 atoms, 128 k-points, 6 steps) on 16 vCPUs, summing to 99 s.", "r²SCAN+rVV10 single point with band energies, 2 runs (12 atoms, 360 k-points, spin-polarised): 80 s (bands at 26 k-points) and 93 s (bands at 150 k-points) on 16 vCPUs (Intel Xeon).", "Together these used 4.2 vCPU-hours."]}}